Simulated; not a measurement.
{"formula": "Ba8Sn4S15", "space_group": "Pca2_1", "property": "relaxed structure and ground state", "method": {"name": "PBEsol", "program": "dft", "in_general": "The crystal is relaxed with density functional theory in a plane-wave PAW code, using PBEsol, a GGA functional, with spin. DFT starts from a learned potential's guess (PET-MAD or PET-OMat) where that lies near the starting structure, and from the starting structure too where the guess goes far. A few collinear magnetic orders are tried wherever a moment survives, and the relaxation keeps the starting symmetry unless such an order lowers it. All this is at 0 K, for perfectly ordered crystals, without zero-point energy, spin–orbit coupling, a Hubbard U or long-range dispersion forces."}, "structure": {"cell": {"a": 28.432, "b": 8.433, "c": 25.224}, "sites": [["Ba", "4a", 0.0123, 0.1551, 0], ["Ba", "4a", 0.02, 0.5506, 0.1411], ["Ba", "4a", 0.0217, 0.0624, 0.3118], ["Ba", "4a", 0.0237, 0.3556, 0.4618], ["Ba", "4a", 0.1062, 0.745, 0.3745], ["Ba", "4a", 0.118, 0.7962, 0.7202], ["Ba", "4a", 0.1238, 0.4175, 0.9078], ["Ba", "4a", 0.1283, 0.2927, 0.7211], ["Ba", "4a", 0.1316, 0.9066, 0.1932], ["Ba", "4a", 0.1312, 0.9462, 0.5387], ["Ba", "4a", 0.1384, 0.3944, 0.2538], ["Ba", "4a", 0.1385, 0.7505, 0.0361], ["Ba", "4a", 0.2228, 0.5636, 0.454], ["Ba", "4a", 0.2251, 0.0806, 0.9891], ["Ba", "4a", 0.2421, 0.4455, 0.1223], ["Ba", "4a", 0.2472, 0.951, 0.3215], ["Sn", "4a", 0.0033, 0.0575, 0.1525], ["Sn", "4a", 0.0063, 0.5604, 0.305], ["Sn", "4a", 0.119, 0.32, 0.0718], ["Sn", "4a", 0.1214, 0.9078, 0.889], ["Sn", "4a", 0.1255, 0.4281, 0.5616], ["Sn", "4a", 0.1435, 0.1694, 0.4018], ["Sn", "4a", 0.2365, 0.4348, 0.8089], ["Sn", "4a", 0.243, 0.9198, 0.6369], ["S", "4a", 0.0184, 0.2681, 0.8758], ["S", "4a", 0.0426, 0.0639, 0.7204], ["S", "4a", 0.0442, 0.7636, 0.6025], ["S", "4a", 0.045, 0.5331, 0.7383], ["S", "4a", 0.0498, 0.8927, 0.0949], ["S", "4a", 0.0557, 0.7355, 0.8775], ["S", "4a", 0.059, 0.4906, 0.0163], ["S", "4a", 0.0616, 0.2082, 0.1998], ["S", "4a", 0.0638, 0.3906, 0.3476], ["S", "4a", 0.0611, 0.2549, 0.5766], ["S", "4a", 0.0648, 0.0285, 0.4362], ["S", "4a", 0.0651, 0.7093, 0.2563], ["S", "4a", 0.1057, 0.6061, 0.489], ["S", "4a", 0.1137, 0.0762, 0.9667], ["S", "4a", 0.1344, 0.5483, 0.1395], ["S", "4a", 0.1372, 0.0473, 0.3078], ["S", "4a", 0.1443, 0.0456, 0.8107], ["S", "4a", 0.1548, 0.5546, 0.6393], ["S", "4a", 0.1613, 0.5532, 0.7996], ["S", "4a", 0.1681, 0.041, 0.6481], ["S", "4a", 0.1851, 0.4232, 0.0134], ["S", "4a", 0.1888, 0.7647, 0.9223], ["S", "4a", 0.1893, 0.9249, 0.4314], ["S", "4a", 0.1914, 0.2813, 0.5272], ["S", "4a", 0.192, 0.0921, 0.1117], ["S", "4a", 0.1988, 0.609, 0.3302], ["S", "4a", 0.2335, 0.2773, 0.8884], ["S", "4a", 0.2353, 0.7594, 0.2105], ["S", "4a", 0.2427, 0.7709, 0.5546], ["S", "4a", 0.2452, 0.265, 0.2361]], "relaxed_in": "PBEsol", "starting_structure": "a measured one from the Crystallography Open Database", "before_relaxation": {"space_group": "Pca2_1", "cell": {"a": 28.715, "b": 8.508, "c": 25.367}, "sites": [["Ba", "4a", 0.0126, 0.155, 0], ["Ba", "4a", 0.0182, 0.5545, 0.1428], ["Ba", "4a", 0.0201, 0.0617, 0.3128], ["Ba", "4a", 0.0239, 0.3533, 0.4631], ["Ba", "4a", 0.1069, 0.7438, 0.3759], ["Ba", "4a", 0.1172, 0.7947, 0.7213], ["Ba", "4a", 0.1237, 0.4208, 0.9069], ["Ba", "4a", 0.1281, 0.292, 0.7212], ["Ba", "4a", 0.1313, 0.9082, 0.1941], ["Ba", "4a", 0.1314, 0.9448, 0.5412], ["Ba", "4a", 0.1374, 0.394, 0.2546], ["Ba", "4a", 0.1377, 0.7536, 0.0368], ["Ba", "4a", 0.2237, 0.5648, 0.4554], ["Ba", "4a", 0.225, 0.084, 0.9904], ["Ba", "4a", 0.242, 0.4481, 0.1246], ["Ba", "4a", 0.248, 0.9487, 0.3218], ["Sn", "4a", 0.0038, 0.0591, 0.1528], ["Sn", "4a", 0.0069, 0.5638, 0.306], ["Sn", "4a", 0.1179, 0.3267, 0.0725], ["Sn", "4a", 0.122, 0.9118, 0.8902], ["Sn", "4a", 0.1266, 0.4293, 0.5622], ["Sn", "4a", 0.1437, 0.1656, 0.403], ["Sn", "4a", 0.2374, 0.4333, 0.8101], ["Sn", "4a", 0.2435, 0.9207, 0.6379], ["S", "4a", 0.019, 0.2703, 0.8754], ["S", "4a", 0.0418, 0.0651, 0.7185], ["S", "4a", 0.0433, 0.7652, 0.6038], ["S", "4a", 0.0449, 0.5318, 0.7425], ["S", "4a", 0.049, 0.8962, 0.0959], ["S", "4a", 0.0572, 0.7427, 0.8804], ["S", "4a", 0.0585, 0.493, 0.0175], ["S", "4a", 0.0601, 0.207, 0.201], ["S", "4a", 0.0618, 0.3917, 0.348], ["S", "4a", 0.0639, 0.257, 0.5784], ["S", "4a", 0.0655, 0.0273, 0.4373], ["S", "4a", 0.0646, 0.71, 0.2578], ["S", "4a", 0.1063, 0.6027, 0.4906], ["S", "4a", 0.114, 0.0793, 0.9661], ["S", "4a", 0.1334, 0.5503, 0.1401], ["S", "4a", 0.1372, 0.0476, 0.3097], ["S", "4a", 0.143, 0.0451, 0.8121], ["S", "4a", 0.154, 0.5554, 0.6393], ["S", "4a", 0.1642, 0.5537, 0.7987], ["S", "4a", 0.1698, 0.037, 0.6505], ["S", "4a", 0.1839, 0.4257, 0.015], ["S", "4a", 0.1883, 0.7699, 0.9224], ["S", "4a", 0.1893, 0.9266, 0.4327], ["S", "4a", 0.1919, 0.2851, 0.5299], ["S", "4a", 0.1932, 0.0919, 0.1142], ["S", "4a", 0.199, 0.6047, 0.3312], ["S", "4a", 0.2326, 0.2789, 0.8884], ["S", "4a", 0.235, 0.7611, 0.2101], ["S", "4a", 0.2425, 0.7746, 0.5566], ["S", "4a", 0.2443, 0.267, 0.2382]]}}, "values": {"volume_Å3_per_atom": 28.0, "density_g_per_cm3": 4.51, "formation_energy_eV_per_atom": -1.515, "band_gap_eV": 1.91, "least_direct_gap_eV": 1.94, "magnetic_order": "none"}, "measured": ["The calculation began from the structure of COD 4001863 (Luo et al., Chemistry of Materials, 2014, doi:10.1021/cm403369m)."], "notes_on_the_results": {"notes": ["Relaxed Ba₈Sn₄S₁₅: space group Pca2_1, 216 atoms in the primitive cell, 28.00 Å³ per atom, 4.51 g/cm³", "Neighbours: Ba1 has 7 S (6 at 3.08 to 3.43 and 1 at 3.92 Å) and 1 Sn at 3.80 Å [1 more S at 4.48 Å]. Ba2 and Ba3 have 8 S at 3.13 to 3.52 Å. Ba4 has 7 S (6 at 3.02 to 3.22 and 1 at 4.03 Å) and 1 Sn at 3.89 Å [1 more S at 4.47 Å]. Ba5 and Ba13 have 8 S at 3.08 to 3.54 Å. Ba6 and Ba8 have 7 S (6 at 3.03 to 3.19 and 1 at 3.62 to 3.65 Å) [1 more S at 4.13 to 4.19 Å]. Ba7 has 9 S (8 at 3.15 to 3.48 and 1 at 4.02 Å). Ba9 and Ba11 have 7 S at 2.98 to 3.40 Å. Ba10, Ba15 and Ba16 have 8 S at 3.06 to 3.52 Å [more S from 4.22 Å]. Ba12 has 8 S at 3.11 to 3.77 Å and 1 Sn at 3.78 Å. Ba14 has 8 S at 3.04 to 3.32 Å. Sn1, Sn2, Sn4, Sn5, Sn7 and Sn8 have 4 S at 2.36 to 2.44 Å [SnS₄, with angles of 94 to 123°]. Sn3 has 4 S (3 at 2.54 to 2.63 and 1 at 3.00 Å) [SnS₄, all to one side, with angles of 84 to 167°; 1 more S at 3.36 Å]. Sn6 has 4 S (3 at 2.55 to 2.68 and 1 at 3.24 Å) [SnS₃ trigonal pyramid; 2 more S at 3.57 to 3.63 Å]. S1 and S13 have 1 Sn at 2.40 to 2.43 Å and 5 Ba (4 at 3.12 to 3.54 and 1 at 3.92 to 4.03 Å). S2, S4, S6, S10, S18, S19, S20 and S28 have 1 Sn at 2.36 to 2.38 Å and 3 Ba at 3.03 to 3.46 Å. S3, S5, S8, S14, S24, S27 and S30 have 1 Sn at 2.38 to 2.43 Å and 4 Ba at 3.01 to 3.65 Å. S7, S11, S12, S15, S16, S21, S22, S23 and S29 have 1 Sn at 2.42 to 2.68 Å and 5 Ba at 2.98 to 3.52 Å. S9 has 2 Sn at 2.42 and 3.24 Å and 4 Ba at 3.11 to 3.29 Å. S17 has 1 Sn at 2.38 Å and 4 Ba (3 at 3.11 to 3.20 and 1 at 4.02 Å). S25 has 2 Sn at 2.44 and 3.00 Å and 4 Ba (3 at 3.10 to 3.31 and 1 at 3.77 Å). S26 has 1 Sn at 2.41 Å and 4 Ba at 3.08 to 3.22 Å. The shortest Ba–Sn distance is 3.68 Å and Ba–Ba 3.90 Å.", "Formation energy: −1.515 eV per atom, from bcc Ba (space group Im-3m), white Sn (space group I4_1/amd; PBEsol puts this form 26 meV per atom lower than grey Sn) and orthorhombic S₈ (space group Fddd).", "Magnetism: no moments survive from a start with parallel spins.", "Band gap (PBEsol): 1.91 eV, indirect, from a point near k = (0, 0.33, 0) to Γ. At their nearest, the two edges' k-points lie 0.25 Å⁻¹ apart. The least direct gap is 1.94 eV, at Γ. Here k is in the reciprocal axes of the conventional cell."]}, "run_times": {"this_calculation": ["The learned potential PET-MAD, first guess at the structure, which DFT may not use (216 atoms): 28 s on 4 vCPUs (Intel Xeon).", "PBEsol single point, 2 runs (216 atoms): 4.7 min (3 k-points, spin-polarised) and 6.5 min (8 k-points) on 16 vCPUs (AMD EPYC).", "PBEsol relaxation (216 atoms, 3 k-points, 7 steps): 5.3 min on 16 vCPUs (AMD EPYC).", "PBEsol single point with band energies, 3 runs (216 atoms, 3 k-points): from 9.7 min to 13 min (both of those: bands at 16 k-points) on 16 vCPUs, summing to 34 min.", "Together these used 13 vCPU-hours."]}}